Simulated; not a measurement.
{"formula": "Cu3Si", "space_group": "I4/mmm", "property": "surface energy and work function", "of": {"face": "(1 1 2)", "termination": "Cu3Si, with Cu3Si at 2.07 Å beneath it as cut"}, "method": {"name": "r²SCAN on a slab", "program": "dft", "known_error": "In our r²SCAN tests, work functions were 0.2 eV too low on average and up to 0.7 (37 faces of 16 crystals), and five elements' mean surface energies within 21% of measurement; compounds' are untested."}, "notes": ["The surface stress is rough: in our test on one face of a metal, it went from 0.8 to 1.9 N/m with the mesh and the thickness.", "The cut breaks 26.8 Cu–Cu (2.54 Å) and 26.8 Cu–Si (2.54 Å) bonds per nm², for the two new faces together.", "The slab is bare and stoichiometric. A learned potential (PET-OMat) chose its cut and starting positions, from which r²SCAN relaxed it. A reconstruction may have been missed, and no other thickness was tried."], "caution": "The crystal's structure or ground state is in some doubt; see the notes after the results.", "values": {"surface_energy_J_per_m2": 1.16, "work_function_eV": 4.93, "tensile_surface_stress_averaged_over_directions_N_per_m": 3.7, "outer_atoms_move_out_from_slab_middle_A": {"Cu": 0.03, "Si": 0.04}}, "structure": {"cell": {"a": 3.594, "c": 7.176}, "sites": [["Cu", "2a", 0, 0, 0], ["Cu", "4d", 0, 0.5, 0.25], ["Si", "2b", 0, 0, 0.5]], "relaxed_in": "r²SCAN", "starting_structure": "a calculated one from the Alexandria database", "slab": {"atoms": 28, "thickness_A": 14.5, "surface_cell": {"a": 4.4, "b": 5.08, "gamma": 90.0}}}, "ground_state": {"method": "r²SCAN", "program": "dft", "energy_above_hull_meV_per_atom": 35, "magnetic_order": "none"}, "notes_on_the_results": {"notes": ["The remaining notes are on the crystal's structure and ground state.", "Another structure of this formula, one built by analogy in space group Pmmn, lies 22 meV per atom below the crystal."]}, "run_times": {"this_property": ["The learned potential PET-OMat, first guess at the structure, which DFT may not use (4 atoms): 14 s on 4 vCPUs (AMD EPYC).", "The learned potential PET-OMat, screening and relaxations of candidate slabs, 3 runs (at most 112 atoms): from 25 s (1 face) to 1.8 min (13 faces) on 16 vCPUs (AMD EPYC), summing to 2.9 min.", "r²SCAN relaxation in a fixed cell, 5 runs (cell with vacuum, 4 steps): from 16 s (16 atoms, 121 k-points) to 69 s (40 atoms, 54 k-points) on 16 vCPUs (AMD EPYC), summing to 3.1 min.", "r²SCAN single point, 6 runs: from 25 s (8 atoms, 2,299 k-points) to 91 s (40 atoms, 117 k-points, cell with vacuum) on 16 vCPUs (AMD EPYC), summing to 4.5 min.", "r²SCAN single point, 4 runs: from 42 s (4 atoms, 4,864 k-points) to 71 s (4 atoms, 4,576 k-points) on 4 vCPUs (AMD EPYC), summing to 3.8 min.", "Together these used 3.1 vCPU-hours.", "These runs were for 5 cuts of its faces together."]}}